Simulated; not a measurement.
{"formula": "AgGaO2", "space_group": "R-3m", "property": "core-level shift in X-ray photoemission", "of": {"line": "Ga 2p", "reference": "gallium, in space group 64"}, "method": {"name": "r²SCAN without spin–orbit coupling, with a core electron taken out of one atom in a supercell of 64 atoms, and the valence electrons relaxed (ΔSCF). Our own script subtracts the reference crystal's result", "program": "VASP 6.6.1, with our DFT code and pydefect 0.10.1 for a charged supercell's images", "known_error": "In our tests on 16 lines of oxides with a gap, 11 shifts were 0.4 to 1.5 eV above the measured ones, by 1.1 on average, and the others, which were Ti's and those of the narrow-gap Bi₂O₂Se, were up to 0.8 below them."}, "notes": ["The hole leaves the supercell charged. The screening part includes a correction of +0.40 eV for its periodic images, with the electrons' permittivity of 5.3 to 5.7 that our DFT code gives in r²SCAN.", "Counted from the valence band's top, as the known error's measurements of such crystals are too, a shift tells as much of that top as of the atom's charge. Counted from the Fermi level, as most spectra are, the line would lie higher by up to that top's real distance from the conduction band. The top is r²SCAN's, whose error differs between kinds of state, so a small shift between two crystals with unlike tops may be the functional's.", "A positive shift is a higher binding energy than the reference's. The initial-state part is from the level's depth in the ground state, and the screening part is positive where the hole is screened less well than in the reference. Satellites, vibrations and surfaces are left out.", "The level's depth is from the crystal's own cell, and the screening part from two runs of the supercell with the same settings, with the hole and without. There the hole's atom is a species of its own, and the others may have softer PAW files.", "The reference was calculated at its measured structure.", "The remaining notes are on the crystal's structure and ground state.", "r²SCAN puts Cu's and Ag's filled d levels too high, so such a compound's gap is typically 0.8 to 1.5 eV too narrow, and can close."], "values": {"binding_energy_from_the_valence_band_top_eV": 1116.06, "binding_energy_shift_eV": -0.34, "initial_state_part_eV": -2.24, "screening_part_eV": 1.9, "counted_from": "the valence band's top", "reference_counted_from": "the Fermi level"}, "structure": {"cell": {"a": 2.984, "c": 18.626}, "sites": [["Ag", "3a", 0, 0, 0], ["Ga", "3b", 0, 0, 0.5], ["O", "6c", 0, 0, 0.1128]], "relaxed_in": "r²SCAN", "starting_structure": "a calculated one from the Open Quantum Materials Database"}, "ground_state": {"method": "r²SCAN", "program": "our DFT code", "energy_above_hull_meV_per_atom": 0, "magnetic_order": "none"}, "run_times": {"this_property": ["Our DFT code, r²SCAN DFPT permittivity and Born charges with their ground state (4 atoms, 722 k-points, 5,776-point k-mesh for the field's response in a reduced basis): 4.7 min on 16 vCPUs (AMD EPYC).", "pydefect, image-charge correction: 2 s on 4 vCPUs (AMD EPYC).", "Its runs, timed or not, include those on its reference."]}}